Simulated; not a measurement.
{"formula": "Ce3Ga3Ge2O10S3", "space_group": "P-62c", "property": "relaxed structure and ground state", "method": {"name": "optB88-vdW", "program": "VASP 6.6.1", "in_general": "The crystal is relaxed with density functional theory in VASP, a plane-wave PAW code, using optB88-vdW, a nonlocal van der Waals functional, with spin. DFT starts from a learned potential's guess (PET-MAD or PET-OMat) where that lies near the starting structure, and from the starting structure too where the guess goes far. A few collinear magnetic orders are tried wherever a moment survives, and the relaxation keeps the starting symmetry unless such an order lowers it. All this is at 0 K, for perfectly ordered crystals, without zero-point energy, spin–orbit coupling or a Hubbard U. VASP gives the energies, forces and stresses, and our own optimiser moves the atoms and the cell, with the stress corrected for the finite cutoff.", "caveats": ["A partly filled f shell can have several states, which VASP didn't search, so this one may not be the lowest. We haven't tested this functional against measurements on such crystals.", "The ground state's runs didn't search the filling of the open d or f shell, so a state of lower energy, perhaps with a gap, may have been missed.", "The starting structure is from Yan et al., Dalton Transactions, 2025, doi:10.1039/d5dt01100k."]}, "notes": ["Ce's 4f electrons are in the valence. Functionals often place such levels poorly, and we haven't tested optB88-vdW on them.", "A partly filled f shell can have several states, which VASP didn't search, so this one may not be the lowest. We haven't tested this functional against measurements on such crystals."], "caution": "Some of these results are doubtful; see the notes after them.", "structure": {"cell": {"a": 10.167, "c": 7.413}, "sites": [["Ce", "6h", 0.0272, 0.3826, 0.25], ["Ga", "6g", 0.8091, 0, 0], ["Ge", "4f", "1/3", "2/3", 0.007], ["O", "2c", "1/3", "2/3", 0.25], ["O", "6g", 0.1784, 0, 0], ["O", "12i", 0.1588, 0.5029, 0.537], ["S", "6h", 0.0184, 0.6891, 0.25]], "relaxed_in": "optB88-vdW", "starting_structure": "a measured one, from a paper's table", "before_relaxation": {"space_group": "P-62c", "cell": {"a": 10.099, "c": 7.474}, "sites": [["Ce", "6h", 0.0232, 0.3805, 0.25], ["Ga", "6g", 0.8097, 0, 0], ["Ge", "4f", "1/3", "2/3", 0.0131], ["O", "2c", "1/3", "2/3", 0.25], ["O", "6g", 0.177, 0, 0], ["O", "12i", 0.1599, 0.5038, 0.5337], ["S", "6h", 0.014, 0.6902, 0.25]]}}, "values": {"volume_Å3_per_atom": 15.8, "density_g_per_cm3": 5.16, "formation_energy_eV_per_atom": -2.264, "band_gap_eV": 0.0, "magnetic_order": "ferromagnetic", "net_spin_moment_μB_per_formula_unit": 3.0, "largest_atomic_spin_moment_μB": 0.92}, "notes_on_the_results": {"notes": ["Relaxed Ce₃Ga₃Ge₂O₁₀S₃: space group P-62c, 42 atoms in the primitive cell, 15.80 Å³ per atom, 5.16 g/cm³", "Neighbours: Ce has 7 O at 2.34 to 3.01 Å and 2 S at 3.16 and 3.19 Å [1 more S at 3.87 Å]. Ga has 2 O at 1.88 Å (113° apart) and 2 S at 2.28 Å [GaO₂S₂ tetrahedron, angles 105 to 113°]. Ge has 4 O (3 at 1.75 and 1 at 1.80 Å) [GeO₄, with angles of 101 and 117°]. O1 has 2 Ge at 1.80 Å (180° apart) and 3 Ce at 3.01 Å. O2 has 2 Ga at 1.88 Å (127° apart) and 2 Ce at 2.69 Å. O3 has 1 Ge at 1.75 Å and 2 Ce at 2.34 and 2.49 Å. S has 2 Ga at 2.28 Å (109° apart) and 2 Ce at 3.16 and 3.19 Å. The shortest Ga–Ga distance is 3.36 Å, Ce–Ge 3.50 Å, Ge–Ge 3.60 Å, Ce–Ga 3.64 Å and Ce–Ce 3.74 Å.", "Formation energy: −2.264 eV per atom, from fcc Ce (space group Fm-3m), α-Ga (space group Cmce), Ge (space group Fd-3m), O₂ molecules and orthorhombic S₈ (space group Fddd).", "Magnetism: undecided, since a doubled cell would be over our limit of 80 atoms, and so no order that alternates from cell to cell was tried. The results here are for the lowest order that was found without doubling the cell, which is ferromagnetic, with a net moment of 3.00 μB per formula unit (μ₀M = 0.105 T). There too, the lowest states are too close to rank with confidence. The moments within atomic spheres, whose radii are about 0.4 of each atom's shortest bond and so grow with it, are Ce 0.92 μB.", "This is the lowest state found from five collinear starts. On the structure relaxed from parallel spins, rougher runs with fewer k-points give the states these energies in meV per Ce, by the share of Ce–Ce pairs that are opposed: parallel, 0; none at 3.74 Å and 2/3 at 5.21 Å, +1.6; 2/3 at 3.74 Å and 2/3 at 5.21 Å, +22; all at 3.74 Å and none at 5.21 Å, +31. With the full k-points, and relaxed only where that promised a gain, the best other state lies 1.7 meV per Ce higher. The list leaves out the state without moments, which lies at +261.", "Band gap (optB88-vdW): none, or under 0.05 eV. Its Fermi level lies about 0.2 eV above a gap of about 2.7 eV, with 6 electrons between them for every 42 atoms. The density of states at the Fermi level, averaged over about 0.1 eV, is 1.20 per eV per atom. Its spin polarisation is 100%, in favour of the majority spin. It is a half-metal: the minority spin has a gap of 3.02 eV, with the Fermi level 2.85 eV above the gap's lower edge."]}, "run_times": {"this_calculation": ["The learned potential PET-MAD, first guess at the structure, which DFT may not use (42 atoms): 15 s on 4 vCPUs (AMD EPYC).", "VASP, optB88-vdW single point, 8 runs (42 atoms): from 4.7 min (36 k-points, light settings) to 6.0 h (96 k-points, spin-polarised) on 32 vCPUs, summing to 16 h.", "The learned potential PET-OMat, finite-difference Hessian to precondition DFT's relaxation (42 atoms): 11 s on 4 vCPUs (AMD EPYC).", "VASP, optB88-vdW relaxation (42 atoms, 36 k-points, spin-polarised, 4 steps): 72 min on 32 vCPUs (Intel Xeon).", "VASP, optB88-vdW single point with band energies (42 atoms, 96 k-points, bands at 56 k-points, spin-polarised): 62 min on 32 vCPUs (AMD EPYC).", "Together these used 579 vCPU-hours."]}}